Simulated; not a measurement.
{"formula": "Ag5MnCl12", "space_group": "C2/m", "property": "magnetic ground state among collinear orders", "method": {"name": "r²SCAN+rVV10", "program": "dft", "known_error": "On oxides and halides that come out as metals without a U in our tests, it told rightly whether a magnet has a net moment or is an antiferromagnet in 25 of 44, and gave moments to 32 of 38 that have no magnetic order. Its competing phases and elements may have used any of our builds. Put on one zero, their energies agreed within 0.13 meV per atom in nine of ten, but about one magnetic run in fifty ended in another state."}, "notes": ["The moments are spins alone, and a site's is that within a sphere whose radius is about 0.4 of its atom's shortest bond.", "A label such as Ag1 counts that element's sites, in the structure's order.", "The polarisation is averaged over about 0.1 eV, and is negative since it favours the spin of the negative moments.", "Without a U, r²SCAN+rVV10 can turn an insulating oxide or halide with moments into a metal.", "r²SCAN+rVV10 can give a metal moments that are too large, or that the real one lacks, and can choose the wrong order."], "caution": "Some of these results are doubtful; see the notes after them.", "values": {"magnetic_order": "ferrimagnetic", "kind_of_order_is_decided_in_this_method": true, "net_moment_μB_per_formula_unit": 0.0, "site_moments_μB": {"Ag1": 0.37, "Ag2": 0.38, "Ag3": 0.04, "Mn": -2.98, "Cl1": 0.04, "Cl2": 0.24, "Cl3": 0.24, "Cl4": 0.04}, "spin_polarisation_at_fermi_level_percent": -72, "whole_band_gap_of_the_insulating_spin_eV": 1.24, "list_of_orders": [{"order": "the ground state's order (spins opposed in none of the Ag2–Ag2 pairs at 3.73 Å, none of the Ag1–Ag2 pairs at 3.76 Å and all of the Ag1–Mn pairs at 5.90 Å)", "energy_meV_per_magnetic_atom": -4.1}, {"order": "parallel spins", "energy_meV_per_magnetic_atom": 0}, {"order": "spins opposed in all of the Ag2–Ag2 pairs at 3.73 Å, none of the Ag1–Ag2 pairs at 3.76 Å and all of the Ag1–Mn pairs at 5.90 Å", "energy_meV_per_magnetic_atom": 1.5}]}, "structure": {"cell": {"a": 6.422, "b": 11.583, "c": 11.5, "beta": 103.56}, "sites": [["Ag", "2a", 0, 0, 0], ["Ag", "4g", 0, 0.3319, 0], ["Ag", "4h", 0, 0.1707, 0.5], ["Mn", "2d", 0, 0.5, 0.5], ["Cl", "4i", 0.261, 0, 0.6192], ["Cl", "4i", 0.3593, 0, 0.1238], ["Cl", "8j", 0.1412, 0.1671, 0.8694], ["Cl", "8j", 0.1931, 0.3601, 0.6198]], "relaxed_in": "r²SCAN+rVV10", "starting_structure": "a calculated one from the Alexandria database"}, "ground_state": {"method": "r²SCAN+rVV10", "program": "dft", "energy_above_hull_meV_per_atom": 40}, "notes_on_the_results": {"notes": ["By their coarse meshes of k-points, the list's energies can be several meV off.", "Spins are parallel out to 3.90 Å, and opposed in all of the Ag1–Mn pairs at 5.89 Å and in all of the Ag2–Mn pairs at 6.07 Å.", "This is the lowest state found from 22 collinear starts. The list's distances and energies, per magnetic atom, are from rougher runs with fewer k-points, on the structure relaxed from parallel spins. With the two compared states relaxed and with the full k-points, this state lies 4.2 meV per magnetic atom below parallel spins. The list leaves out further states, from +2.5 up. The atoms that count as magnetic here are 3/5 of the Ag and all of the Mn.", "It is a half-metal, with its gap in the spin of the positive moments. The polarisation's average reaches an edge of that gap, so the polarisation isn't a half-metal's 100% in the other spin, and the crystal may only be near one."]}}